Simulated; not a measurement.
{"formula": "Gd2GaGe", "space_group": "Amm2", "property": "Bader charges", "method": {"name": "r²SCAN, with Bader's analysis of the density", "program": "our DFT code", "known_error": "In our tests on over 100 crystals, our DFT code's and VASP's mean charges of an element differed by 0.01 e in the median, and by about 0.3 e at most, in perchlorates, where our DFT code's match a calculation with all the electrons."}, "notes": ["A Bader charge is not an oxidation state: in a salt it's usually smaller, and in an alloy it also counts how the atoms share the space.", "Our own script averages the atoms' charges, and gives any maximum of the density on a bond between two like atoms of a non-metal or metalloid to those atoms.", "Electrons between the atoms, as in an electride, count as an atom's unless the density has a maximum there.", "The remaining notes are on the crystal's structure and ground state.", "r²SCAN can choose the wrong magnetic order in a metal."], "caution": "The crystal's structure or ground state is in some doubt; see the notes after the results.", "values": {"mean_charges_e": {"Gd": 1.35, "Ga": -1.15, "Ge": -1.56}, "mean_basin_volumes_Å3": {"Gd": 20.5, "Ga": 25.9, "Ge": 28.5}}, "structure": {"cell": {"a": 4.043, "b": 4.324, "c": 10.904}, "sites": [["Gd", "2a", 0, 0, 0], ["Gd", "2b", 0.5, 0, 0.2834], ["Ga", "2a", 0, 0, 0.7164], ["Ge", "2b", 0.5, 0, 0.5677]], "relaxed_in": "r²SCAN", "starting_structure": "a calculated one from the Open Quantum Materials Database"}, "ground_state": {"method": "r²SCAN", "program": "our DFT code", "energy_above_hull_meV_per_atom": 0, "magnetic_order": "ferromagnetic", "kind_of_order_is_decided_in_this_method": false}, "notes_on_the_results": {"notes": ["The remaining notes are on the crystal's structure and ground state.", "The magnetic order is undecided, since the lowest states are too close to rank with confidence."]}, "run_times": {"this_property": ["Our DFT code, r²SCAN single point with Bader charges (4 atoms, 2,160 k-points, spin-polarised): 33 s on 16 vCPUs (AMD EPYC)."]}}